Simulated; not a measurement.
{"material": "KNbO₃/KTa₀.₇₅Nb₀.₂₅O₃ on K₀.₅Ag₀.₅NbO₃(001)", "family": "junctions of perovskite oxides", "design": {"substrate": "K0.5Ag0.5NbO3", "face": "001", "first": "KNbO3", "second": "KTa0.75Nb0.25O3"}, "junction": "KNbO₃/KTa₀.₇₅Nb₀.₂₅O₃ on K₀.₅Ag₀.₅NbO₃(001)", "structure": "perovskite", "substrate": "K₀.₅Ag₀.₅NbO₃", "face": "(001)", "method": {"program": "dft", "version": "0.2.0 for most permittivities and relaxations of superlattices", "settings": "PAW at 520 eV. Each layer is relaxed in r²SCAN as a strained bulk crystal. Its band edges are those of a dielectric-dependent hybrid, which is PBE0 with its share of exact exchange set once to the inverse of the layer's electronic permittivity in r²SCAN. r²SCAN adds the shifts from a finer k-mesh and from spin–orbit coupling. The potentials at the atoms of an r²SCAN superlattice line up the two layers, whose middles are held while the interfaces relax, and the barriers are the mean of its two interfaces'."}, "check_against_measurements": {"summary": "The barrier for holes was compared with five measured junctions (Schafranek et al., 2011; Treske et al., 2015; Baniecki et al., 2017; Kim et al., 2019; Hoffmann et al., 2026), which are too few for a verdict. Two of the five are photoemission values that their authors think 0.3 and 0.4 eV too small, and two more junctions were left out since laboratories disagree. Its mean error was 0.58 eV in a value, more than the measured values' mean size of 0.34 eV, and 0.43 eV in a change between two junctions, which beats predicting no change (0.73 eV) only through one of the five. Two barriers calculated as 1.1 eV were measured as 0.16 and 0.30 eV, and one calculated as −0.54 eV as 0.15 eV. HSE06, which hadn't been chosen beforehand, did better on the same five, with 0.37 eV in a value and 0.16 eV in a change. The barrier for electrons did worse than predicting no change, with a mean error of 1.2 eV on six junctions, whose values were derived from valence offsets and gaps, or from tunnelling fits that their authors call underestimates (Kim et al., 2017 and 2019; Cho et al., 2021). Alloys and the gaps are unchecked.", "properties": {"barrier for holes": {"bar": "missed, with too few cases, an error in a change of 0.43 eV, against a bar of 0.35 and 0.73 for predicting no change, and an error in a value of 0.58 eV, against a bar of 0.17", "least_change_taken_as_resolved": "0.75 eV"}}, "failed": {"barrier for electrons": "an error in a change of 0.83 eV, against a bar of 0.13 and 0.27 for predicting no change"}}, "warnings": "An alloy is one small ordered cell, the interfaces are undoped, and the atoms don't vibrate. Whether a layer could be grown, or would relax its strain, separate or take another structure, is untested. Each bulk layer keeps a centre of inversion, so a ferroelectric is calculated unpolarised. The superlattice's free planes can polarise. In five junctions with a titanate, barring their moves in the plane changed the r²SCAN line-up by up to 0.05 eV. Relaxed in the DFT code's r²SCAN, eleven alloys' lattice constants lay from 0.1% below to 0.8% above the interpolated ones, so an alloy's strains can be out by that much. Two B cations in equal amounts are in rock-salt order, whose gap may be far from a random alloy's. The layers share an AO plane at one interface and a BO₂ plane at the other, and the barriers are the mean of the two. Those planes leave no charge even where the cations' valences differ, so any electron gas is left out.", "definitions": "The barrier for electrons is the second layer's conduction edge less the first's, and that for holes is the first's valence edge less the second's. Of the four methods, the last is the result, and the only one that the check against measurements speaks of. The substrate only sets the lattice in the plane. Strain is positive under tension, against a lattice that in an alloy is interpolated linearly between calculated ones.", "barriers_from_the_first_layer_into_the_second_eV": {"r²SCAN": {"electrons": 0.33, "holes": 0.028}, "HSE06": {"electrons": 0.371, "holes": 0.025}, "dielectric-dependent hybrid": {"electrons": 0.419, "holes": 0.146}, "that hybrid with spin–orbit coupling": {"electrons": 0.408, "holes": 0.15}}, "calculated_alignment": "straddling (type I)", "layers": [{"material": "KNbO₃", "is_an_ordered_model_of_an_alloy": false, "strains_along_the_cell_vectors_in_the_plane_percent": [-0.87, -0.87], "principal_strains_in_the_plane_percent": [-0.87, -0.87], "strain_along_the_growth_percent": 0.33, "mean_bonds_A": {"Nb–O": 1.989}, "mean_B_O_B_angles_degrees": {"in the plane": 179.9, "across the plane": 179.9}, "electronic_permittivity_r2scan": 5.69, "share_of_exact_exchange": 0.176, "orbitals_of_the_edges_r2scan": {"valence": {"O 2p": 1.0}, "conduction": {"Nb 4d": 1.0}}, "gap_eV": {"r²SCAN": 1.97, "HSE06": 2.855, "dielectric-dependent hybrid": 2.976, "that hybrid with spin–orbit coupling": 2.931}, "structure_before_relaxing_A": {"symbols": ["O", "O", "O", "O", "O", "O", "O", "O", "O", "O", "O", "O", "Nb", "Nb", "Nb", "Nb", "K", "K", "K", "K"], "cell": [[5.603, 0.0, 0.0], [0.0, 5.603, 0.0], [0.0, 0.0, 8.033862]], "positions": [[1.260675, 1.540825, -0.200875], [4.062175, 1.260675, 0.200875], [1.540825, 4.342325, -0.200875], [4.342325, 4.062175, 0.200875], [0.28011, 0.0, 2.008466], [2.52139, 2.8015, 2.008466], [1.260675, 1.540825, 4.217806], [4.062175, 1.260675, 3.816056], [1.540825, 4.342325, 4.217806], [4.342325, 4.062175, 3.816056], [-0.28011, 0.0, 6.025397], [3.08161, 2.8015, 6.025397], [0.0, 0.0, 0.0], [2.8015, 2.8015, 0.0], [0.0, 0.0, 4.016931], [2.8015, 2.8015, 4.016931], [2.8015, 0.0, 2.008466], [0.0, 2.8015, 2.008466], [2.8015, 0.0, 6.025397], [0.0, 2.8015, 6.025397]]}, "structure_after_relaxing_A": {"symbols": ["O", "O", "O", "O", "O", "O", "O", "O", "O", "O", "O", "O", "Nb", "Nb", "Nb", "Nb", "K", "K", "K", "K"], "cell": [[5.603, 0.0, 0.0], [0.0, 5.603, 0.0], [0.0, 0.0, 8.018561]], "positions": [[1.400107, 1.401384, 8.017717], [4.201607, 1.400116, 0.000844], [1.401393, 4.202884, 8.017717], [4.202893, 4.201616, 0.000844], [0.001002, 0.000122, 2.00464], [2.800498, 2.801622, 2.00464], [1.400107, 1.401384, 4.010124], [4.201607, 1.400116, 4.008437], [1.401393, 4.202884, 4.010124], [4.202893, 4.201616, 4.008437], [5.601998, -0.000122, 6.013921], [2.802502, 2.801378, 6.013921], [0.0, 0.0, 0.0], [2.8015, 2.8015, 0.0], [0.0, -0.0, 4.00928], [2.8015, 2.8015, 4.00928], [2.801461, -1.3e-05, 2.00464], [3.9e-05, 2.801487, 2.00464], [2.801539, 1.3e-05, 6.013921], [-3.9e-05, 2.801513, 6.013921]]}}, {"material": "KTa₀.₇₅Nb₀.₂₅O₃", "is_an_ordered_model_of_an_alloy": true, "strains_along_the_cell_vectors_in_the_plane_percent": [-0.74, -0.74], "principal_strains_in_the_plane_percent": [-0.74, -0.74], "strain_along_the_growth_percent": 0.28, "mean_bonds_A": {"Ta–O": 1.987, "Nb–O": 1.989}, "mean_B_O_B_angles_degrees": {"in the plane": 180.0, "across the plane": 180.0}, "electronic_permittivity_r2scan": 5.08, "share_of_exact_exchange": 0.197, "orbitals_of_the_edges_r2scan": {"valence": {"O 2p": 1.0}, "conduction": {"Ta 5d": 0.442, "Nb 4d": 0.553}}, "gap_eV": {"r²SCAN": 2.327, "HSE06": 3.251, "dielectric-dependent hybrid": 3.54, "that hybrid with spin–orbit coupling": 3.488}, "structure_before_relaxing_A": {"symbols": ["O", "O", "O", "O", "O", "O", "O", "O", "O", "O", "O", "O", "Ta", "Ta", "Ta", "Nb", "K", "K", "K", "K"], "cell": [[5.603, 0.0, 0.0], [0.0, 5.603, 0.0], [0.0, 0.0, 8.018851]], "positions": [[1.260675, 1.540825, -0.200477], [4.062175, 1.260675, 0.200477], [1.540825, 4.342325, -0.200477], [4.342325, 4.062175, 0.200477], [0.280142, 0.0, 2.004713], [2.521358, 2.8015, 2.004713], [1.260675, 1.540825, 4.209902], [4.062175, 1.260675, 3.808948], [1.540825, 4.342325, 4.209902], [4.342325, 4.062175, 3.808948], [-0.280142, 0.0, 6.014138], [3.081642, 2.8015, 6.014138], [0.0, 0.0, 0.0], [2.8015, 2.8015, 0.0], [0.0, 0.0, 4.009425], [2.8015, 2.8015, 4.009425], [2.8015, 0.0, 2.004713], [0.0, 2.8015, 2.004713], [2.8015, 0.0, 6.014138], [0.0, 2.8015, 6.014138]]}, "structure_after_relaxing_A": {"symbols": ["O", "O", "O", "O", "O", "O", "O", "O", "O", "O", "O", "O", "Ta", "Ta", "Ta", "Nb", "K", "K", "K", "K"], "cell": [[5.603, 0.0, 0.0], [0.0, 5.603, 0.0], [2e-06, -1.1e-05, 8.00549]], "positions": [[1.400451, 1.400538, 8.005463], [4.202462, 1.400452, 2.6e-05], [1.40054, 4.202537, 8.005464], [4.20255, 4.202451, 2.7e-05], [3.8e-05, -1.7e-05, 2.001903], [2.801485, 2.801493, 1.999179], [1.40014, 1.400149, 4.002765], [4.202847, 1.40013, 4.00273], [1.400155, 4.202859, 4.002761], [4.202861, 4.202839, 4.002725], [5.602963, 6e-06, 6.003587], [2.801517, 2.801496, 6.006311], [0.0, 0.0, -0.0], [2.8015, 2.8015, -0.0], [1e-06, -6e-06, 4.002745], [2.801501, 2.801494, 4.002745], [2.801513, 1.3e-05, 2.004384], [5e-06, 2.801513, 2.004376], [2.801488, -2.4e-05, 6.001107], [-4e-06, 2.801476, 6.001114]]}}], "superlattice": {"thicknesses_A": {"KNbO₃": 22.1, "KTa₀.₇₅Nb₀.₂₅O₃": 26.0}, "atoms_held": [1, 3, 6, 8, 11, 14, 17, 20, 23, 26, 29, 31, 34, 36, 39, 42, 45, 48, 51, 53, 56, 59, 63, 66, 70, 73, 76, 79, 82, 85, 89, 92, 95, 98, 102, 105, 108, 111, 115, 118], "structure_before_relaxing_A": {"symbols": ["O", "O", "O", "O", "O", "O", "O", "O", "O", "O", "O", "O", "O", "O", "O", "O", "O", "O", "O", "O", "O", "O", "O", "O", "O", "O", "O", "O", "O", "O", "O", "O", "O", "Nb", "Nb", "Nb", "Nb", "Nb", "Nb", "Nb", "Nb", "Nb", "Nb", "Nb", "K", "K", "K", "K", "K", "K", "K", "K", "K", "K", "K", "O", "O", "O", "O", "O", "O", "O", "O", "O", "O", "O", "O", "O", "O", "O", "O", "O", "O", "O", "O", "O", "O", "O", "O", "O", "O", "O", "O", "O", "O", "O", "O", "O", "O", "O", "O", "O", "O", "O", "Ta", "Ta", "Ta", "Ta", "Ta", "Ta", "Ta", "Ta", "Ta", "Ta", "Nb", "Nb", "Nb", "K", "K", "K", "K", "K", "K", "K", "K", "K", "K", "K", "K", "K"], "cell": [[5.603, 0.0, 0.0], [0.0, 5.603, 0.0], [6e-06, -3.6e-05, 48.068885]], "positions": [[1.400113, 1.401348, 48.068041], [1.400107, 1.401384, 8.017717], [1.400107, 1.401384, 16.036278], [4.201607, 1.400116, 8.019405], [4.201607, 1.400116, 16.037966], [1.4014, 4.202848, 48.068041], [1.401393, 4.202884, 8.017717], [1.401393, 4.202884, 16.036278], [4.202893, 4.201616, 8.019405], [4.202893, 4.201616, 16.037966], [0.001002, 0.000122, 2.00464], [0.001002, 0.000122, 10.023201], [0.001002, 0.000122, 18.041762], [2.800498, 2.801622, 2.00464], [2.800498, 2.801622, 10.023201], [2.800498, 2.801622, 18.041762], [1.400107, 1.401384, 4.010124], [1.400107, 1.401384, 12.028685], [1.400107, 1.401384, 20.047246], [4.201607, 1.400116, 4.008437], [4.201607, 1.400116, 12.026998], [4.201607, 1.400116, 20.045559], [1.401393, 4.202884, 4.010124], [1.401393, 4.202884, 12.028685], [1.401393, 4.202884, 20.047246], [4.202893, 4.201616, 4.008437], [4.202893, 4.201616, 12.026998], [4.202893, 4.201616, 20.045559], [5.601998, 5.602878, 6.013921], [5.601998, 5.602878, 14.032482], [2.802502, 2.801378, 6.013921], [2.802502, 2.801378, 14.032482], [2.802502, 2.801378, 22.051043], [-0.0, -0.0, 0.0], [5.603, -0.0, 8.018561], [5.603, -0.0, 16.037122], [2.8015, 2.8015, 8.018561], [2.8015, 2.8015, 16.037122], [-0.0, -0.0, 4.00928], [5.603, -0.0, 12.027841], [5.603, -0.0, 20.046402], [2.8015, 2.8015, 4.00928], [2.8015, 2.8015, 12.027841], [2.8015, 2.8015, 20.046402], [2.801461, 5.602987, 2.00464], [2.801461, 5.602987, 10.023201], [2.801461, -1.3e-05, 18.041762], [3.9e-05, 2.801487, 2.00464], [3.9e-05, 2.801487, 10.023201], [3.9e-05, 2.801487, 18.041762], [2.801539, 1.3e-05, 6.013921], [2.801539, 1.3e-05, 14.032482], [5.602961, 2.801513, 6.013921], [5.602961, 2.801513, 14.032482], [5.602961, 2.801513, 22.051043], [1.40045, 1.400546, 24.052388], [1.400452, 1.400535, 32.057878], [1.400454, 1.400524, 40.063368], [4.202463, 1.400449, 24.052441], [4.202465, 1.400438, 32.057931], [4.202467, 1.400427, 40.063421], [4.202462, 1.400452, 2.6e-05], [1.400539, 4.202545, 24.052389], [1.400541, 4.202534, 32.057879], [1.400543, 4.202523, 40.063369], [4.202551, 4.202448, 24.052442], [4.202553, 4.202437, 32.057932], [4.202555, 4.202426, 40.063422], [4.20255, 4.202451, 2.7e-05], [3.9e-05, -2e-05, 26.054318], [4.1e-05, 5.602969, 34.059808], [4.3e-05, 5.602958, 42.065298], [2.801486, 2.80149, 26.051594], [2.801488, 2.801479, 34.057084], [2.80149, 2.801468, 42.062574], [1.400141, 1.400146, 28.05518], [1.400143, 1.400135, 36.06067], [1.400145, 1.400124, 44.06616], [4.202848, 1.400127, 28.055145], [4.20285, 1.400116, 36.060635], [4.202852, 1.400105, 44.066125], [1.400156, 4.202856, 28.055176], [1.400158, 4.202845, 36.060666], [1.40016, 4.202834, 44.066156], [4.202862, 4.202836, 28.05514], [4.202864, 4.202825, 36.06063], [4.202866, 4.202814, 44.06612], [5.602962, 1.4e-05, 22.050512], [5.602964, 3e-06, 30.056002], [5.602966, -8e-06, 38.061492], [5.602968, -1.9e-05, 46.066982], [2.801518, 2.801493, 30.058726], [2.80152, 2.801482, 38.064216], [2.801522, 2.801471, 46.069706], [5.603001, -3e-06, 24.052415], [5.603003, -1.4e-05, 32.057905], [5.603005, -2.5e-05, 40.063395], [2.801501, 2.801497, 24.052415], [2.801503, 2.801486, 32.057905], [2.801505, 2.801475, 40.063395], [2.8015, 2.8015, -0.0], [5.603002, -9e-06, 28.05516], [5.603004, -2e-05, 36.06065], [6e-06, -3.1e-05, 44.06614], [2.801502, 2.801491, 28.05516], [2.801504, 2.80148, 36.06065], [2.801506, 2.801469, 44.06614], [2.801514, 1e-05, 26.056799], [2.801516, -1e-06, 34.062289], [2.801518, -1.2e-05, 42.067779], [6e-06, 2.80151, 26.056791], [8e-06, 2.801499, 34.062281], [1e-05, 2.801488, 42.067771], [2.801487, -1.6e-05, 22.048032], [2.801489, 5.602973, 30.053522], [2.801491, 5.602962, 38.059012], [2.801493, 5.602951, 46.064502], [5.602997, 2.801473, 30.053529], [5.602999, 2.801462, 38.059019], [5.603001, 2.801451, 46.064509]]}, "structure_after_relaxing_A": {"symbols": ["O", "O", "O", "O", "O", "O", "O", "O", "O", "O", "O", "O", "O", "O", "O", "O", "O", "O", "O", "O", "O", "O", "O", "O", "O", "O", "O", "O", "O", "O", "O", "O", "O", "Nb", "Nb", "Nb", "Nb", "Nb", "Nb", "Nb", "Nb", "Nb", "Nb", "Nb", "K", "K", "K", "K", "K", "K", "K", "K", "K", "K", "K", "O", "O", "O", "O", "O", "O", "O", "O", "O", "O", "O", "O", "O", "O", "O", "O", "O", "O", "O", "O", "O", "O", "O", "O", "O", "O", "O", "O", "O", "O", "O", "O", "O", "O", "O", "O", "O", "O", "O", "Ta", "Ta", "Ta", "Ta", "Ta", "Ta", "Ta", "Ta", "Ta", "Ta", "Nb", "Nb", "Nb", "K", "K", "K", "K", "K", "K", "K", "K", "K", "K", "K", "K", "K"], "cell": [[5.603, 0.0, 0.0], [0.0, 5.603, 0.0], [6e-06, -3.6e-05, 48.068885]], "positions": [[1.401121, 1.401438, 48.070181], [1.400107, 1.401384, 8.017717], [1.4006, 1.400705, 16.036724], [4.201607, 1.400116, 8.019405], [4.202176, 1.400498, 16.037476], [1.401308, 4.202069, 48.070208], [1.401393, 4.202884, 8.017717], [1.400856, 4.202209, 16.036708], [4.202893, 4.201616, 8.019405], [4.202366, 4.20199, 16.037492], [0.000237, 3.8e-05, 2.004511], [0.001002, 0.000122, 10.023201], [0.000341, -0.000255, 18.042824], [2.801219, 2.801483, 2.003015], [2.800498, 2.801622, 10.023201], [2.801043, 2.801234, 18.042202], [1.40062, 1.400884, 4.010437], [1.400107, 1.401384, 12.028685], [1.400452, 1.400576, 20.045491], [4.202047, 1.400654, 4.010017], [4.201607, 1.400116, 12.026998], [4.201805, 1.400306, 20.045342], [1.400877, 4.202331, 4.010375], [1.401393, 4.202884, 12.028685], [1.400677, 4.202213, 20.045501], [4.202296, 4.202075, 4.009946], [4.202893, 4.201616, 12.026998], [4.202067, 4.202016, 20.045312], [5.602361, 5.602981, 6.0141], [5.601998, 5.602878, 14.032482], [2.802018, 2.801535, 6.01327], [2.802502, 2.801378, 14.032482], [2.80131, 2.801392, 22.051709], [-0.000224, 0.000145, 0.000128], [5.603, 0.0, 8.018561], [5.602986, -0.000167, 16.037486], [2.8015, 2.8015, 8.018561], [2.801504, 2.801332, 16.037206], [5.602941, -1.6e-05, 4.00927], [5.603, 0.0, 12.027841], [5.602785, -0.00021, 20.047855], [2.801464, 2.801483, 4.008314], [2.8015, 2.8015, 12.027841], [2.801212, 2.801281, 20.046691], [2.801424, 5.602953, 2.008118], [2.801461, 5.602987, 10.023201], [2.801445, -0.000231, 18.041265], [2.6e-05, 2.801438, 2.008142], [3.9e-05, 2.801487, 10.023201], [-0.000137, 2.801254, 18.041322], [2.801468, 3e-05, 6.014269], [2.801539, 1.3e-05, 14.032482], [5.602955, 2.801521, 6.014279], [5.602961, 2.801513, 14.032482], [5.6026, 2.80137, 22.045065], [1.400278, 1.40071, 24.051868], [1.400452, 1.400535, 32.057878], [1.40054, 1.400684, 40.063444], [4.202219, 1.400497, 24.052143], [4.202465, 1.400438, 32.057931], [4.202501, 1.400618, 40.063458], [4.201716, 1.401452, 0.001523], [1.400442, 4.202338, 24.051864], [1.400541, 4.202534, 32.057879], [1.400644, 4.202606, 40.063466], [4.202394, 4.202227, 24.052136], [4.202553, 4.202437, 32.057932], [4.202541, 4.202528, 40.063517], [4.201792, 4.201887, 0.001536], [0.000152, 5.60304, 26.055652], [4.1e-05, 5.602969, 34.059808], [9.5e-05, 5.603165, 42.063902], [2.801509, 2.801534, 26.051073], [2.801488, 2.801479, 34.057084], [2.801585, 2.801623, 42.063246], [1.400316, 1.400316, 28.055252], [1.400143, 1.400135, 36.06067], [1.400355, 1.400405, 44.067042], [4.202892, 1.400341, 28.055117], [4.20285, 1.400116, 36.060635], [4.202751, 1.400371, 44.066916], [1.400317, 4.202852, 28.055198], [1.400158, 4.202845, 36.060666], [1.400336, 4.202822, 44.066987], [4.202816, 4.202891, 28.055144], [4.202864, 4.202825, 36.06063], [4.202777, 4.202843, 44.066886], [5.602495, -0.000128, 22.053364], [5.602981, 4.1e-05, 30.056319], [5.602966, -8e-06, 38.061492], [5.602908, 6.4e-05, 46.0636], [2.801581, 2.801553, 30.058634], [2.80152, 2.801482, 38.064216], [2.801641, 2.801618, 46.071292], [5.602813, -4.7e-05, 24.053824], [5.603003, -1.4e-05, 32.057905], [5.603051, 9.3e-05, 40.062788], [2.801372, 2.801445, 24.051686], [2.801503, 2.801486, 32.057905], [2.801552, 2.801593, 40.063602], [2.801163, 2.801656, 0.001696], [5.603088, 8e-05, 28.055725], [5.603004, -2e-05, 36.06065], [6.8e-05, 0.000122, 44.064029], [2.801588, 2.801582, 28.054884], [2.801504, 2.80148, 36.06065], [2.801574, 2.801621, 44.066968], [2.801512, 5.3e-05, 26.056563], [2.801516, -1e-06, 34.062289], [2.801569, 0.000144, 42.068235], [1.9e-05, 2.80154, 26.056582], [8e-06, 2.801499, 34.062281], [8.8e-05, 2.801655, 42.06822], [2.801062, -0.000114, 22.043907], [2.801528, 5.603042, 30.053361], [2.801491, 5.602962, 38.059012], [2.801386, 5.603042, 46.068091], [5.603014, 2.80153, 30.053358], [5.602999, 2.801462, 38.059019], [5.603065, 2.801539, 46.068071]]}}, "run_times": ["r²SCAN relaxation of a strained layer in the DFT code, 4 runs (20 atoms): 18 to 40 s each on 16 vCPUs (AMD EPYC, Intel Xeon).", "r²SCAN bands and permittivity of a strained layer in the DFT code, 2 runs (20 atoms): 34 to 55 s each on 16 vCPUs (AMD EPYC).", "r²SCAN, HSE06, dielectric-dependent hybrid and spin–orbit levels of a strained layer in the DFT code, 2 runs (20 atoms): 81 to 148 s each on 16 vCPUs (AMD EPYC, Intel Xeon).", "r²SCAN relaxation of the superlattice (120 atoms): 158 s on 16 vCPUs (AMD EPYC)."]}